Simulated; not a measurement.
{"formula": "CdInPS", "space_group": "R3m", "property": "point defect", "of": {"defect": "Cd on In's site"}, "method": {"name": "HSE06 supercell at one k-point, with the atoms held where r²SCAN+rVV10 left them after a search in PBEsol, and corrected for its size", "program": "VASP 6.6.1, with our DFT code for the band gap and the permittivities, and pydefect 0.10.1 for the correction"}, "notes": ["Charges from +1 to −1 were calculated, in a supercell of 48 atoms whose images lie 11.0 Å apart. There, at one mean-value k-point, away from Γ, VASP relaxed ten defect structures with PBEsol, and then, with r²SCAN+rVV10, the best at each charge that the defect held. A relaxation stops, often at its first step in the second functional, once it is predicted to gain under 4 meV more in the first or 8 meV in the second, and that gain is counted. One that runs out of steps may have up to 50 meV left. The size correction (after Kumagai and Oba) uses a static permittivity of 10.6 to 10.8 by axis.", "Only the nearest neighbours are listed, so longer bonds may be left out.", "The remaining notes are on the crystal's structure and ground state.", "The gap in r²SCAN+rVV10 is typically 20 to 30% too narrow, by our tests."], "caution": "Some of these results are doubtful; see the notes after them.", "values": {"host_band_gap_eV": 1.58, "stable_charges": [0, -1], "transition_levels": [{"charges": "0/-1", "above_valence_band_eV": null, "below_conduction_band_eV": null}]}, "structure": {"cell": {"a": 4.148, "c": 20.371}, "sites": [["Cd", "3a", 0, 0, 0], ["In", "3a", 0, 0, 0.4966], ["P", "3a", 0, 0, 0.1242], ["S", "3a", 0, 0, 0.6208]], "relaxed_in": "r²SCAN+rVV10", "starting_structure": "a calculated one, made by putting other elements into a structure from the Materials Project or the Crystallography Open Database and relaxing it with the learned potential PET-OMat"}, "ground_state": {"method": "r²SCAN+rVV10", "program": "our DFT code", "energy_above_hull_meV_per_atom": 12, "magnetic_order": "none"}, "notes_on_the_results": {"notes": ["VASP then ran HSE06 on two of the defect's structures and on the perfect cell, with the atoms held. Those are the states that were stable in r²SCAN or might become so, and the hybrid hasn't tested any other charge. The valence-band top is the perfect cell's highest level, moved by r²SCAN's step from its k-point to the true top, and the gap of 1.6 eV is HSE06's by our DFT code.", "A carrier is widely spread in the hybrid. In so small a cell its exchange with itself and the size correction then make its level too deep, so that isn't settled. In our tests such acceptors came out 0.15 to 0.35 eV deeper than measured.", "As the Fermi level rises through the gap, the defect's charge goes from 0 to −1. (0/−1) isn't settled, and came out 0.22 eV above the valence-band top and 1.36 eV below the conduction-band bottom. No positive state was found to be stable in the gap.", "Counting from the valence-band top, the study from r²SCAN+rVV10's energies, in the same gap, has (0/−1) shallow, about 0.056 eV from the valence-band top by a hydrogen-like model.", "At a charge of −1, it has 3 P at 2.53 Å and 1 S at 2.57 Å, where In had 3 P at 2.52 Å and 1 S at 2.53 Å. At a charge of 0, with one unpaired electron, it has 3 P at 2.47 to 2.54 Å and 1 S at 2.51 Å, where In had 3 P at 2.52 Å and 1 S at 2.53 Å.", "At a charge of 0 a carrier has a wide orbital, which in so small a cell gains up to 0.11 eV too much by exchange with itself, so it may be bound that much less."], "on_the_method": {"known_error": "This sort of defect wasn't checked systematically, but donors' levels deeper than 0.1 eV were 0.3 eV from measured ones on average, and anion vacancies' 0.5 eV."}}, "run_times": {"this_property": ["Our DFT code, r²SCAN single point, 2 runs (4 atoms): 5 s (108 k-points) and 9 s (392 k-points) on 4 vCPUs (AMD EPYC).", "Our DFT code, r²SCAN single point with band energies, 2 runs (4 atoms, 108 k-points): 5 s (bands at 3 k-points) and 8 s (bands at 68 k-points) on 4 vCPUs (AMD EPYC).", "Our DFT code, HSE06 single point (4 atoms, 196 k-points): 12 s on 16 vCPUs (AMD EPYC).", "Our DFT code, r²SCAN single point with band energies (4 atoms, 196 k-points, bands at 4 k-points): 5 s on 4 vCPUs (AMD EPYC 9R45).", "Our DFT code, r²SCAN DFPT Γ-point phonons, permittivity and Born charges with their ground state (4 atoms, 256 k-points, 864-point k-mesh for the density and further k-points of its own for the field's response): 62 s on 4 vCPUs (Intel Xeon 6975P-C).", "pydefect, finite-size charge corrections, 10 runs: 2 to 4 s each on 4 vCPUs (AMD EPYC), summing to 27 s.", "Its runs, timed or not, include those on the perfect crystal, and the semilocal search for the defect's structures."]}}